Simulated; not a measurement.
{"formula": "Ca4ScHf3As8", "space_group": "R-3m", "property": "optical response and colour of a metal", "method": {"name": "r²SCAN", "program": "dft", "known_error": "In our tests on 21 metals, its reflectance near 633 nm missed the measured one by 4 percentage points in the median, but by 19 to 28 in copper, TiN and AuAl₂, and in an earlier test by 38 in VN."}, "notes": ["The spectrum is that of independent particles, without local fields or spin–orbit coupling. The free electrons' damping isn't calculated, but taken as 0.1 eV. The transitions between bands are smeared by 0.1 eV, and their lifetimes, which would smooth peaks and dips, are left out.", "A reflectance is a flat surface's at normal incidence, and the colour is that of its mirror reflection in daylight. They and ε are means over polarisations. The film is free-standing and has that mean ε, and the sunlight is AM1.5G. The sphere is far smaller than the wavelength, and a value for a range is a mean over photon energy. The dip is the lowest clear local minimum from 390 to 750 nm, and its place is only rough.", "The lowest plasmon is taken as the first energy at which ε₁ rises through zero with an ε₂ under 2, or under 5 if that zero is sharp. The strongest peak of energy loss can lie far higher. Over 8 eV ε₁ often grazes zero, so the plasmon can be many eV wide, and another zero could have counted. Its energy hasn't been tested against measurement."], "values": {"unscreened_plasma_energy_of_free_electrons_eV": 2.53, "least_unscreened_plasma_energy_over_polarisations_eV": 1.97, "polarisation_of_plasmon_and_onset": "across c", "lowest_plasmon_eV": 16.69, "interband_onset_eV": null, "reflectance_percent": {"450 nm": 31, "550 nm": 43, "633 nm": 42, "650 nm": 42}, "permittivity_at_633_nm": {"ε1": 6.2, "ε2": 14}, "dip_in_reflectance": {"wavelength_nm": 400, "reflectance_percent": 25}, "interband_ε2": {"0.5 eV": 14, "0.75 eV": 8.1, "1 eV": 5.5, "1.25 eV": 13, "1.5 eV": 14, "2 eV": 14, "3 eV": 5.6, "5 eV": 11}, "colour_CIELAB": {"L*": 71, "a*": -4, "b*": 13, "C*": 13}, "sunlight_absorbed_by_an_opaque_piece_percent": 60, "daylight_through_a_10_nm_film_percent": 36, "width_of_hyperbolic_range_eV": 0.0, "absorption_of_a_small_sphere_in_water_um2_per_um3": {"400 to 700 nm": 18, "700 to 1350 nm": 4.9}, "mean_interband_ε2_from_800_to_2500_nm": 10}, "structure": {"cell": {"a": 7.902, "c": 20.319}, "sites": [["Ca", "3a", 0, 0, 0], ["Ca", "9e", 0.5, 0, 0], ["Sc", "3b", 0, 0, 0.5], ["Hf", "9d", 0.5, 0, 0.5], ["As", "6c", 0, 0, 0.2411], ["As", "18h", 0.1652, 0.8348, 0.0923]], "relaxed_in": "r²SCAN", "starting_structure": "a calculated one from the Alexandria database"}, "ground_state": {"method": "r²SCAN", "program": "dft", "energy_above_hull_meV_per_atom": 10, "magnetic_order": "none"}, "notes_on_the_results": {"notes": ["The free electrons' plasma energy is 2.53 eV (2.8 across c and 2.0 along c). The plasmon is given for light polarised across c, where the crystal conducts best. That polarisation's ε₁ first rises through zero at 0.78 eV, but with an ε₂ of 10 that is too damped to count as a plasmon. The lowest zero that is sharp, or has little loss, is the plasmon at 16.69 eV.", "Up to 8 eV, the mean ε₂ of the transitions between bands has local peaks of 14 at 1.6 eV and 11 at 5.0 eV. For light polarised across c, the ε₂ of the transitions between bands is already over 1 at 0.3 eV, the lowest energy that is looked at, so no onset is given. A clear window, in which it stays under 1 just above the plasmon, is looked for only where the plasmon lies under 5 eV.", "At 633 nm, by axis, ε is 5.7 + 16i across c and 7.2 + 9.1i along c. Depending on the polarisation, it reflects 46% across c and 34% along c, a contrast of 11 points by the unrounded values.", "Between 0.5 and 5 eV, a small sphere of it in water absorbs with its most prominent peak at 2.68 eV, where its cross-section for each volume is 25 μm² per μm³ and ε is 0.60 + 6.9i for the polarisation that absorbs most. By 5 eV that cross-section has risen further, to 38. The sphere's plasmon needs ε₁ near −3.5 and a small ε₂.", "From 2.23 eV to 2.59 eV, ε₁ is negative for one polarisation and positive for another, and that is the widest of several such stretches. But to count as hyperbolic it has to be larger in size than ε₂ in both, and no such range is 0.05 eV wide. Within that stretch it comes nearest at 2.36 eV, where ε is −1.4 + 11i across c and 6.7 + 7.5i along c."]}, "run_times": {"this_property": ["r²SCAN single point with independent-particle optics (16 atoms, 6×6×6 k-mesh, 268 bands, k·p interpolation between the k-points): 5.0 min on 4 vCPUs (Intel Xeon)."]}}